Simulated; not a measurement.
{"formula": "Nb2Pd9Cu", "space_group": "P4/mmm", "property": "optical response and colour of a metal", "method": {"name": "r²SCAN", "program": "dft", "known_error": "In our tests on 21 metals, its reflectance near 633 nm missed the measured one by 4 percentage points in the median, but by 19 to 28 in copper, TiN and AuAl₂, and in an earlier test by 38 in VN."}, "notes": ["The spectrum is that of independent particles, without local fields or spin–orbit coupling. The free electrons' damping isn't calculated, but taken as 0.1 eV. The transitions between bands are smeared by 0.1 eV, and their lifetimes, which would smooth peaks and dips, are left out.", "A reflectance is a flat surface's at normal incidence, and the colour is that of its mirror reflection in daylight. They and ε are means over polarisations. The film is free-standing and has that mean ε, and the sunlight is AM1.5G. The sphere is far smaller than the wavelength, and a value for a range is a mean over photon energy. The dip is the lowest clear local minimum from 390 to 750 nm, and its place is only rough.", "The lowest plasmon is taken as the first energy at which ε₁ rises through zero with an ε₂ under 2, or under 5 if that zero is sharp. The strongest peak of energy loss can lie far higher. Over 8 eV ε₁ often grazes zero, so the plasmon can be many eV wide, and another zero could have counted. Its energy hasn't been tested against measurement."], "values": {"unscreened_plasma_energy_of_free_electrons_eV": 2.94, "least_unscreened_plasma_energy_over_polarisations_eV": 2.1, "polarisation_of_plasmon_and_onset": "across c", "lowest_plasmon_eV": 8.85, "interband_onset_eV": null, "reflectance_percent": {"450 nm": 61, "550 nm": 63, "633 nm": 66, "650 nm": 66}, "permittivity_at_633_nm": {"ε1": -1.4, "ε2": 44}, "dip_in_reflectance": {"wavelength_nm": 450, "reflectance_percent": 61}, "interband_ε2": {"0.5 eV": 19, "0.75 eV": 32, "1 eV": 43, "1.25 eV": 42, "1.5 eV": 52, "2 eV": 42, "3 eV": 25, "5 eV": 6.7}, "plasmonic_quality_−ε1/ε2_at_633_nm": 0.03, "colour_CIELAB": {"L*": 84, "a*": 2, "b*": 1, "C*": 2}, "sunlight_absorbed_by_an_opaque_piece_percent": 37, "daylight_through_a_10_nm_film_percent": 12, "width_of_hyperbolic_range_eV": 0.0, "absorption_of_a_small_sphere_in_water_um2_per_um3": {"400 to 700 nm": 8.7, "700 to 1350 nm": 2.3}, "mean_interband_ε2_from_800_to_2500_nm": 39}, "structure": {"cell": {"a": 3.921, "c": 11.671}, "sites": [["Nb", "2g", 0, 0, 0.3218], ["Pd", "1c", 0.5, 0.5, 0], ["Pd", "2e", 0, 0.5, 0.5], ["Pd", "2h", 0.5, 0.5, 0.335], ["Pd", "4i", 0, 0.5, 0.1671], ["Cu", "1a", 0, 0, 0]], "relaxed_in": "r²SCAN", "starting_structure": "a calculated one from the Alexandria database"}, "ground_state": {"method": "r²SCAN", "program": "dft", "energy_above_hull_meV_per_atom": 5, "magnetic_order": "none"}, "notes_on_the_results": {"notes": ["The free electrons' plasma energy is 2.94 eV (3.3 across c and 2.1 along c). The plasmon is given for light polarised across c, where the crystal conducts best. That polarisation's ε₁ first rises through zero at 0.44 eV, but with an ε₂ of 27 that is too damped to count as a plasmon. The lowest zero that is sharp, or has little loss, is the plasmon at 8.85 eV.", "Up to 8 eV, the mean ε₂ of the transitions between bands has a local peak of 52 at 1.5 eV. For light polarised across c, the ε₂ of the transitions between bands is already over 1 at 0.3 eV, the lowest energy that is looked at, so no onset is given. A clear window, in which it stays under 1 just above the plasmon, is looked for only where the plasmon lies under 5 eV.", "At 633 nm, by axis, ε is −2.7 + 40i across c and 1.4 + 52i along c. Depending on the polarisation, it reflects 65% across c and 67% along c, a contrast of 2 points.", "The absorption of a small sphere of it in water has no strong, clear peak between 0.5 and 5 eV, but rises to 78 μm² per μm³ by 5 eV. The sphere's plasmon needs ε₁ near −3.5 and a small ε₂.", "From 0.3 eV, the lowest energy that is looked at, to 0.43 eV, ε₁ is negative for one polarisation and positive for another, and that is the widest of several such stretches. But to count as hyperbolic it has to be larger in size than ε₂ in both, and no such range is 0.05 eV wide. Within that stretch it comes nearest at 0.37 eV, where ε is −22 + 35i across c and 24 + 35i along c."]}, "run_times": {"this_property": ["r²SCAN single point with independent-particle optics (12 atoms, 324 k-points, 162-point k-mesh for the optics, 214 bands, k·p interpolation between the k-points): 2.2 min on 4 vCPUs (AMD EPYC)."]}}